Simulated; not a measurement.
{"formula": "NiSn(BO3)2", "space_group": "R-3", "property": "phonon spectrum", "method": {"name": "harmonic phonons by finite displacements in r²SCAN+U", "program": "The DFT code for the forces and phonopy 4.13 for the interpolation, with our own scripts for the force constants and sums", "known_error": "In our tests of r²SCAN on magnetic insulators, mostly with a U, the highest optical frequency at Γ, without any longitudinal shift, was typically 1% from the measured one and at worst 35% (17 crystals), and the entropy, which lacks the spins' part, up to 22% too low (4)."}, "notes": ["The force constants are from frozen waves at 4 distinct wavevectors, on a superlattice that is at least 9 Å across.", "The LO–TO splitting is from Born charges and ε∞ found by perturbation theory with PBEsol+U, on the crystal as relaxed in PBEsol+U, with a U of 6.2 eV on Ni, so the longitudinal modes and the highest frequency are less sure than the rest.", "The optical frequencies at Γ are without the shift of the longitudinal modes.", "On a superlattice under 10 Å across the displacements may be off by 5% or more, since it has few of the long waves on which they rest.", "The sums over the modes are given whether or not the crystal survives to each temperature, and leave out anharmonicity, thermal expansion and the spins' part.", "An instability between the calculated wavevectors could be missed, as could a weak one to a uniform strain.", "The Debye temperature is that of a Debye spectrum with the same mean frequency, and can lie far from the usual one, which rests on the sound waves.", "The dispersion's lines are in the reciprocal axes of the conventional cell, and run from Γ up to the wave that doubles the primitive cell. A point with * is interpolated, which is least sure for the lowest branches, and can make a real mode imaginary. At ζ = 0 the longitudinal modes have their shift for that direction. On a superlattice under 10 Å across, a low mode with * can be off by half or more, as one was in our test of HfVGe.", "Wavevectors q are in the reciprocal axes of the conventional cell.", "The values leave out spin–orbit coupling.", "The remaining notes are on the crystal's structure and ground state.", "In our tests on oxides of divalent Mn or Ni, the gap in r²SCAN with a U was mostly too narrow, by up to 1.8 eV.", "r²SCAN+U can choose the wrong magnetic order, or give one to a crystal that really has none."], "caution": "The crystal's structure or ground state is in some doubt; see the notes after the results.", "structure": {"cell": {"a": 4.707, "c": 14.809}, "sites": [["Ni", "3a", 0, 0, 0], ["Sn", "3b", 0, 0, 0.5], ["B", "6c", 0, 0, 0.2495], ["O", "18f", -0.0016, 0.2915, 0.7509]], "relaxed_in": "r²SCAN+U (U = 2.4 eV on Ni)", "starting_structure": "a calculated one from the Open Quantum Materials Database"}, "values": {"has_imaginary_modes": false, "highest_frequency_cm-1": 1389, "optical_frequencies_at_gamma_cm-1": [205, 205, 228, 252, 252, 265, 265, 267, 345, 383, 383, 400, 400, 442, 490, 658, 658, 682, 682, 711, 739, 940, 953, 1245, 1245, 1249, 1249], "highest_longitudinal_frequency_at_gamma_cm-1": 1389, "frequencies_at_zone_boundary_cm-1": {"q = (0, 0, 3/2)": [105, 105, 161, 161, 174, 215, 260, 260, 279, 279, 317, 326, 386, 386, 397, 397, 466, 483, 667, 667, 674, 674, 761, 770, 946, 949, 1241, 1241, 1253, 1253], "q = (1/2, 0, 1/2)": [132, 149, 176, 191, 191, 220, 230, 231, 299, 301, 318, 327, 382, 398, 405, 424, 444, 452, 642, 646, 676, 680, 726, 729, 948, 950, 1255, 1273, 1320, 1346], "q = (0, 1/2, 1)": [133, 140, 151, 186, 212, 220, 249, 253, 283, 302, 310, 346, 366, 408, 430, 433, 433, 447, 641, 649, 669, 679, 724, 732, 948, 951, 1250, 1274, 1292, 1354]}, "dispersion_cm-1": {"(ζ, 0, 0)": {"ζ = 0": [0, 0, 0, 205, 211, 228, 252, 265, 265, 267, 269, 345, 383, 400, 400, 442, 449, 490, 658, 658, 682, 694, 711, 739, 940, 953, 1245, 1249, 1249, 1389], "ζ = 3/4*": [104, 111, 149, 193, 203, 224, 247, 261, 274, 292, 312, 328, 385, 392, 410, 433, 440, 462, 648, 664, 670, 676, 738, 743, 945, 949, 1245, 1266, 1288, 1309], "ζ = 3/2": [133, 140, 151, 186, 212, 220, 249, 253, 283, 302, 310, 346, 366, 408, 430, 433, 433, 447, 641, 649, 669, 679, 724, 732, 948, 951, 1250, 1274, 1292, 1354]}, "(ζ, ζ, 0)": {"ζ = 0": [0, 0, 0, 205, 211, 228, 252, 265, 265, 267, 269, 345, 383, 400, 400, 442, 449, 490, 658, 658, 682, 694, 711, 739, 940, 953, 1245, 1249, 1249, 1389], "ζ = 1/3*": [141, 152, 155, 181, 218, 223, 232, 239, 289, 306, 323, 331, 385, 395, 400, 427, 443, 451, 648, 652, 665, 674, 727, 727, 951, 951, 1267, 1271, 1314, 1341], "ζ = 1/2": [133, 140, 151, 186, 212, 220, 249, 253, 283, 302, 310, 346, 366, 408, 430, 433, 433, 447, 641, 649, 669, 679, 724, 732, 948, 951, 1250, 1274, 1292, 1354]}, "(0, 0, ζ)": {"ζ = 0": [0, 0, 0, 205, 205, 252, 252, 260, 265, 265, 302, 345, 383, 383, 400, 400, 467, 490, 658, 658, 682, 682, 739, 779, 940, 955, 1245, 1245, 1249, 1249], "ζ = 3/4*": [63, 63, 107, 190, 190, 246, 250, 250, 277, 277, 307, 338, 383, 383, 399, 399, 466, 487, 662, 662, 679, 679, 748, 776, 943, 953, 1242, 1242, 1251, 1251], "ζ = 3/2": [105, 105, 161, 161, 174, 215, 260, 260, 279, 279, 317, 326, 386, 386, 397, 397, 466, 483, 667, 667, 674, 674, 761, 770, 946, 949, 1241, 1241, 1253, 1253]}}, "density_of_states": {"bin_width_cm-1": 100, "percent_of_modes": [1, 12, 18, 14, 14, 0, 13, 7, 0, 7, 0, 0, 9, 4]}, "mean_frequency_cm-1": 547, "mean_frequency_by_element_cm-1": {"Ni": 217, "Sn": 209, "B": 905, "O": 539}, "debye_temperature_of_the_mean_frequency_K": 1049, "widest_gap_cm-1": 284, "branch_groups": [{"branches": 12, "range_cm-1": [0, 346], "kinetic_energy_percent": {"O": 49, "Ni": 24, "Sn": 21}}, {"branches": 6, "range_cm-1": [366, 490], "kinetic_energy_percent": {"O": 78, "B": 14}}, {"branches": 4, "range_cm-1": [640, 694], "kinetic_energy_percent": {"O": 92}}, {"branches": 2, "range_cm-1": [711, 779], "kinetic_energy_percent": {"B": 65, "O": 34}}, {"branches": 2, "range_cm-1": [940, 955], "kinetic_energy_percent": {"O": 99}}, {"branches": 4, "range_cm-1": [1239, 1389], "kinetic_energy_percent": {"B": 73, "O": 26}}], "zero_point_energy_meV_per_atom": 101.7, "vibrational_free_energy_meV_per_atom": {"50 K": 102, "100 K": 101, "200 K": 96, "298 K": 85, "600 K": 21, "1000 K": -113}, "vibrational_entropy_J_per_K_mol_atoms": {"50 K": 0.4, "100 K": 2.4, "200 K": 8.1, "298 K": 13.4, "600 K": 26.3, "1000 K": 37.6}, "isochoric_heat_capacity_J_per_K_mol_atoms": {"50 K": 1.3, "100 K": 5.1, "200 K": 11.4, "298 K": 15.3, "600 K": 21.0, "1000 K": 23.3}, "isochoric_specific_heat_at_298_K_J_per_g_K": 0.52, "mean_on_site_force_constant_N_per_m": {"Ni": 183, "Sn": 421, "B": 625, "O": 355}, "rms_displacement_along_one_axis_at_298_K_Å": {"Ni": 0.063, "Sn": 0.055, "B": 0.065, "O": 0.071}, "rms_displacement_along_one_axis_at_0_K_Å": {"Ni": 0.038, "Sn": 0.03, "B": 0.05, "O": 0.052}, "rms_displacement_by_axis_at_298_K_Å": {"Ni": {"c": 0.067, "perpendicular to c": 0.061}, "Sn": {"c": 0.058, "perpendicular to c": 0.053}, "B": {"c": 0.072, "perpendicular to c": 0.061}, "O": {"c": 0.081, "perpendicular to c": 0.065}}}, "ground_state": {"method": "r²SCAN+U", "program": "dft", "energy_above_hull_meV_per_atom": 0, "magnetic_order": "ferromagnetic", "kind_of_order_is_decided_in_this_method": false}, "notes_on_the_results": {"notes": ["The zone's boundary is listed only where a wave doubles the cell. The softest mode there has 65% of its kinetic energy on Sn and 28% on O, and moves the atoms mostly perpendicular to c. Sn moves furthest.", "The forces are those of its calculated ferromagnetic order at 0 K.", "The remaining notes are on the crystal's structure and ground state.", "The magnetic order is undecided, since the lowest states are too close to rank with confidence.", "The gap depends on the order: in r²SCAN+U and on the same k-points, another state, with opposed spins and no net moment, has a gap that is 0.15 eV wider."]}, "run_times": {"this_property": ["r²SCAN+U single point, 13 runs (10 atoms, 128 k-points, spin-polarised): 11 to 30 s each on 4 vCPUs (AMD EPYC), summing to 5.1 min.", "r²SCAN+U single point, 38 runs (20 atoms, 64 k-points, spin-polarised): 10 to 21 s each on 16 vCPUs (AMD EPYC), summing to 10 min.", "PBEsol+U single point, 2 runs (10 atoms, spin-polarised): 7 s (100 k-points) and 16 s (448 k-points) on 4 vCPUs (AMD EPYC).", "PBEsol+U relaxation (10 atoms, 100 k-points, spin-polarised, 6 steps): 11 s on 4 vCPUs (AMD EPYC).", "PBEsol+U single point with band energies (10 atoms, 448 k-points, bands at 139 k-points, spin-polarised): 8 s on 16 vCPUs (AMD EPYC).", "PBEsol+U single point with band energies (10 atoms, 448 k-points, bands at 31 k-points, spin-polarised): 16 s on 4 vCPUs (AMD EPYC).", "PBEsol+U DFPT permittivity and Born charges with their ground state (10 atoms, 100 k-points, further k-points of its own for the field's response, spin-polarised): 13 s on 16 vCPUs (AMD EPYC).", "phonopy, phonon spectrum and thermal properties from given force constants (10 atoms): 5 s on 4 vCPUs (AMD EPYC).", "phonopy, phonon density of states from given force constants (10 atoms): 3 s on 4 vCPUs (AMD EPYC).", "phonopy, phonon dispersion from given force constants (10 atoms): 1 s on 4 vCPUs (AMD EPYC).", "Together these used 3.2 vCPU-hours."]}}